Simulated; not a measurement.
{"property": "core-level binding energies and their shifts (XPS)", "surface": "hydroxylated monoclinic ZrO₂(-111), with 4.5 bridging OH per nm²", "species": "GaEt3 (triethylgallium), adsorbed whole. Its Ga is bonded to 1 O of the surface. Within the slab 1 Zr–O bond opened.", "structure_from": "r²SCAN+rVV10 in our DFT code relaxed it, after a search with a learned potential. It's the lowest structure found in which the adsorbate stays whole, and its reactions, which may lead lower, weren't searched for. In that functional it lies at -1.59 eV from the clean slab and the free adsorbate.", "series": ["Core levels after adsorption of compounds of Ga on hydroxylated monoclinic ZrO₂(-111), with 4.5 bridging OH per nm², changing the ligands", "Core levels after adsorption of GaEt3 on hydroxylated crystalline oxides, changing the oxide", "Core levels after adsorption of GaEt3 on monoclinic ZrO₂(-111), changing how the surface is ended"], "slab": "The slab was cut from the bulk crystal, with 3 trilayers, of which the lowest is held. Water was split on it, at places that were sought with the learned potential PET-MAD and ranked in r²SCAN+rVV10. Its back has the same ending, which is held too. Here its cell has 27 H, 78 O, 36 Zr, Ga and 6 C in all, on 1.33 nm², which makes 0.75 of the added species per nm². Every OH bridges two Zr, whereas half of those on the like face of HfO₂ are terminal, so the two differ in their sites as well as their cation.", "definition": "A binding energy is the energy that takes one electron out of that atom's core shell, with the other electrons relaxed and the nuclei held, as in the main line of an X-ray photoelectron spectrum (XPS). It counts from the clean face's vacuum level, with the substrate's own lines held where they are on the clean face, as spectra are aligned in practice. A measured spectrum counts from the sample's Fermi level, and so lies several eV lower, so it's the distances between the lines here, the substrate's included, that compare with one. A shift is this line less the other, so that a positive one is a higher binding energy. Its initial-state part is the change in the depth of the shell's Kohn–Sham level without a hole, and its final-state part is the rest, which is negative where the hole is better screened. Satellites, multiplets and vibrations are left out.", "method": "Plane-wave PAW DFT in VASP 6.6.1, in r²SCAN, HSE06 and PBEsol, all on that one structure, with a cutoff of 450 eV, real-space projectors, Gaussian smearing of 0.05 eV, the Γ point, and the Coulomb kernel cut off across the vacuum. The PAW files are H, O, Zr_sv, Ga_d and C. Each energy is the difference of two self-consistent total energies, with and without the hole (ΔSCF). The hole is spherical and has no spin, and the rest of the core is frozen. The runs have no spin. The electron leaves the slab. Our own classical correction turns the thin slab, with a hole in every cell, into a thick solid with one hole. It treats the hole as a charge in a layered dielectric (after Komsa and Pasquarello, Phys. Rev. Lett. 110, 095505, 2013), whose permittivity is the slab's own answer to a field in r²SCAN. With a hole the bands' fillings are held, with few or no empty bands, so VASP's warnings of too few bands and of their order are expected. The energy is minimised until a step gains under 3 meV, or for at most 16 steps (twice, if those still gain over 30), in PBEsol from the ground state's orbitals, and then in each other functional from the last one's. That aims at the state which grows out of the ground state, though where the hole pulls an empty level down, electrons can drift into it. Charges are Bader's, from critic2, and count the hole's own. They're only a rough guide to a shift, since a hole makes its atom's basin swell, and the border between two atoms of one element moves easily. So a species' gain of Bader electrons overstates what the hole draws from the slab, most of all where its atom is bonded to the surface. A bond here is a distance within about 0.4 Å of the sum of two covalent radii.", "scale": "The calculation gives only differences, so each functional is made to match one measured line of each element, which no shift depends on: Ga 2p3/2 at 1116.4 eV from the Fermi level in gallium (as given by the X-Ray Data Booklet), with HSE06 made to match r²SCAN on GaMe3 gas instead; C 1s at 290.84 eV in CH4 gas (as given by Wang and Chong, 2025); O 1s at 539.9 eV in H2O gas (as given by Ozaki et al., 2016); Zr 3d5/2 at 178.8 eV from the Fermi level in zirconium (as given by the X-Ray Data Booklet), with HSE06 made to match r²SCAN on ZrCl4 gas instead. ", "known_errors": "Our lab check was on OH, water and small molecules on oxides, half of them on TiO₂. r²SCAN missed 14 measured shifts between two lines of one element in one sample by 0.30 eV on average, or 11% of their mean size (HSE06 by 0.31 eV and PBEsol by 0.29 eV), and by 1.1 at most, and had the right sign in 14 of the 14 of 0.2 eV or more. It missed 4 distances between lines of unlike elements by 0.34 eV on average, or 0.16% (HSE06 by 0.26 eV and PBEsol by 0.53 eV), and by 0.5 at most. That met our own marks. It had no case like this one, with such a species on this sort of substrate, so these values' errors may be larger. A transition metal's own line in a compound is less sure: r²SCAN missed 6 measured shifts of Ti, Cr, Fe and Co between gases by 0.45 eV on average, or 18% (HSE06 by 0.30 eV). The scale of Ga and Zr is set in a metallic crystal, and carries over to other materials less well. On such scales r²SCAN's binding energies of gases were off from measurements by -0.1 to +0.1 eV for Sn, -1.2 to -0.3 eV for Ti, -1.1 to -0.3 eV for Cr, +0.3 to +0.4 eV for Fe and +0.2 to +0.9 eV for Co (at most 0.3%), and no other element was tested. A distance between such a line and another element's has that error too, and shifts between like compounds should be surer. On the molecules by which we chose the PAW files, r²SCAN's shifts differed on average from those of all-electron PySCF, whose whole core relaxes, by 0.04 eV for Ga (2%; 4 molecules; 0.29 eV in the final-state part alone), 0.05 eV for C (1%; 10 molecules; 0.03 eV in the final-state part alone), 0.03 eV for O (2%; 8 molecules; 0.05 eV in the final-state part alone) and 0.05 eV for Zr (2%; 4 molecules; 0.05 eV in the final-state part alone). In tests on a few insulators and semiconductors, a line moved by 0.03 eV on average and 0.16 at most with the holes twice as far apart, at the same coverage (21 holes, in PBEsol); by 0.03 eV on average and 0.10 at most with a thicker slab (9 holes, in PBEsol); by 0.01 eV on average and 0.08 at most with a finer k-mesh (15 holes, in PBEsol); by 0.03 eV on average and 0.13 at most with a cutoff of 600 eV and exact projectors (9 holes, in r²SCAN). Between our thin slabs of one compound, the distance of the substrate's own lines from each other varies by up to about 0.4 eV (0.7 in SrTiO₃). No shift of a surface species from a free molecule was checked against measurements, and such a one also has the error of the face's vacuum level. The lines are for this coverage, and include the field of the species in the other cells. In three PBEsol tests outside metals, a quarter of the coverage moved a line by 0.14 to 0.37 eV, or 14 to 27% of the species' change to the vacuum level. A line also depends on its structure: bonds 0.02 Å shorter moved one molecule's Hf 4f by 0.22 eV.", "substrate": {"about": "Its own lines are of a hole on one atom near the clean slab's middle, which is only 5 Å under its outermost atoms, moved by their initial-state shifts to the mean of that element's atoms there.", "binding_energy_eV": {"Zr 3d5/2": {"r²SCAN": 186.1, "HSE06": 186.12, "PBEsol": 185.78}, "O 1s": {"r²SCAN": 534.66, "HSE06": 534.63, "PBEsol": 534.83}}, "standard_deviation_of_those_atoms'_levels_in_r²SCAN_eV": {"Zr": 0.05, "O": 0.22}, "electronic_permittivity_in_the_slab's_middle_in_r²SCAN": 4.9, "change_of_the_vacuum_level_from_the_clean_face's_in_r²SCAN_eV": 0.31}, "lines": [{"line": "Ga 2p3/2", "atom": "Ga1", "which_is": "Ga in GaEt3, bonded to 3 C, and to O of the surface", "atoms_like_it_with_itself": 1, "bond_lengths_ang": {"C": [1.98, 2.01, 2.03], "surface O": [2.02]}, "height_over_the_clean_face's_outermost_heavy_atom_ang": 1.9, "binding_energy_eV": {"r²SCAN": 1120.61, "HSE06": 1120.61, "PBEsol": 1120.51}, "shifts": [{"from": "free GaEt3's Ga bonded to 3 C", "eV": {"r²SCAN": -2.15, "HSE06": -2.16, "PBEsol": -2.15}, "initial-state_part_in_r²SCAN_eV": -1.01, "final-state_part_in_r²SCAN_eV": -1.14}], "in_r²SCAN": {"bader_charge_without_and_with_the_hole_e": [1.36, 1.62], "species'_gain_of_bader_electrons_with_the_hole": 0.18, "correction_for_the_hole's_images_already_included_eV": 2.79}}, {"line": "C 1s", "atom": "C2", "which_is": "C in GaEt3, bonded to 2 H, C and Ga", "atoms_like_it_with_itself": 2, "bond_lengths_ang": {"H": [1.09, 1.1], "C": [1.53], "Ga": [1.98]}, "height_over_the_clean_face's_outermost_heavy_atom_ang": 3.8, "binding_energy_eV": {"r²SCAN": 288.01, "HSE06": 288.02, "PBEsol": 288.14}, "shifts": [{"from": "free GaEt3's C bonded to 2 H, C and Ga", "eV": {"r²SCAN": -1.48, "HSE06": -1.49, "PBEsol": -1.47}, "initial-state_part_in_r²SCAN_eV": -0.62, "final-state_part_in_r²SCAN_eV": -0.86}], "in_r²SCAN": {"bader_charge_without_and_with_the_hole_e": [-0.36, -1.13], "species'_gain_of_bader_electrons_with_the_hole": 0.12, "range_of_the_like_atoms'_initial-state_shifts_from_this_one_eV": [0.0, 0.4], "correction_for_the_hole's_images_already_included_eV": 3.03}}, {"line": "C 1s", "atom": "C3", "which_is": "C in GaEt3, bonded to 2 H, C and Ga", "atoms_like_it_with_itself": 1, "bond_lengths_ang": {"H": [1.1, 1.1], "C": [1.52], "Ga": [2.03]}, "height_over_the_clean_face's_outermost_heavy_atom_ang": 1.1, "binding_energy_eV": {"r²SCAN": 288.34, "HSE06": 288.39, "PBEsol": 288.43}, "shifts": [{"from": "free GaEt3's C bonded to 2 H, C and Ga", "eV": {"r²SCAN": -1.14, "HSE06": -1.13, "PBEsol": -1.18}, "initial-state_part_in_r²SCAN_eV": 0.22, "final-state_part_in_r²SCAN_eV": -1.36}], "in_r²SCAN": {"bader_charge_without_and_with_the_hole_e": [-0.23, -1.14], "species'_gain_of_bader_electrons_with_the_hole": 0.15, "correction_for_the_hole's_images_already_included_eV": 2.67}}, {"line": "C 1s", "atom": "C4", "which_is": "C in GaEt3, bonded to 3 H and C", "atoms_like_it_with_itself": 2, "bond_lengths_ang": {"H": [1.09, 1.09, 1.09], "C": [1.53]}, "height_over_the_clean_face's_outermost_heavy_atom_ang": 2.4, "binding_energy_eV": {"r²SCAN": 289.04, "HSE06": 289.04, "PBEsol": 289.04}, "shifts": [{"from": "free GaEt3's C bonded to 3 H and C", "eV": {"r²SCAN": -1.28, "HSE06": -1.29, "PBEsol": -1.3}, "initial-state_part_in_r²SCAN_eV": -0.24, "final-state_part_in_r²SCAN_eV": -1.04}], "in_r²SCAN": {"bader_charge_without_and_with_the_hole_e": [0.03, -1.08], "species'_gain_of_bader_electrons_with_the_hole": 0.1, "correction_for_the_hole's_images_already_included_eV": 2.85}}, {"line": "C 1s", "atom": "C5", "which_is": "C in GaEt3, bonded to 3 H and C", "atoms_like_it_with_itself": 1, "bond_lengths_ang": {"H": [1.09, 1.09, 1.1], "C": [1.52]}, "height_over_the_clean_face's_outermost_heavy_atom_ang": 2.0, "binding_energy_eV": {"r²SCAN": 289.38, "HSE06": 289.4, "PBEsol": 289.36}, "shifts": [{"from": "free GaEt3's C bonded to 3 H and C", "eV": {"r²SCAN": -0.94, "HSE06": -0.94, "PBEsol": -0.98}, "initial-state_part_in_r²SCAN_eV": 0.23, "final-state_part_in_r²SCAN_eV": -1.17}], "in_r²SCAN": {"bader_charge_without_and_with_the_hole_e": [0.0, -1.08], "species'_gain_of_bader_electrons_with_the_hole": 0.11, "correction_for_the_hole's_images_already_included_eV": 2.78}}, {"line": "O 1s", "atom": "O6", "which_is": "surface O bonded to H and Zr, and to Ga of the species", "atoms_like_it_with_itself": 1, "bond_lengths_ang": {"H": [0.96], "Zr": [2.14], "species Ga": [2.02]}, "height_over_the_clean_face's_outermost_heavy_atom_ang": 0.9, "binding_energy_eV": {"r²SCAN": 535.99, "HSE06": 535.95, "PBEsol": 536.03}, "shifts": [{"from": "the substrate's own line", "eV": {"r²SCAN": 1.33, "HSE06": 1.32, "PBEsol": 1.2}, "initial-state_part_in_r²SCAN_eV": 0.26, "final-state_part_in_r²SCAN_eV": 1.07}], "in_r²SCAN": {"bader_charge_without_and_with_the_hole_e": [-1.3, -0.82], "correction_for_the_hole's_images_already_included_eV": 2.63}}, {"line": "Zr 3d5/2", "atom": "Zr7", "which_is": "surface Zr bonded to 6 O", "atoms_like_it_with_itself": 1, "bond_lengths_ang": {"O": [2.08, 2.11, 2.12, 2.14, 2.15, 2.18]}, "height_over_the_clean_face's_outermost_heavy_atom_ang": -1.8, "binding_energy_eV": {"r²SCAN": 186.12, "HSE06": 186.19, "PBEsol": 185.78}, "shifts": [{"from": "the substrate's own line", "eV": {"r²SCAN": 0.02, "HSE06": 0.06, "PBEsol": 0.0}, "initial-state_part_in_r²SCAN_eV": 0.05, "final-state_part_in_r²SCAN_eV": -0.03}], "in_r²SCAN": {"bader_charge_without_and_with_the_hole_e": [2.61, 2.63], "correction_for_the_hole's_images_already_included_eV": 2.38}}], "agreement_of_the_functionals": {"shifts_whose_sign_they_agree_on": 6, "shifts_whose_sign_they_disagree_on": 0, "other_shifts_within_0.1_eV_of_zero_in_one_or_more": 1, "their_mean_span": "0.05 eV, or 4% of the shifts' mean size"}, "clean_face's_top_atoms'_binding_energies_in_r²SCAN_eV": ["O bonded to H and 2 Zr, 0.0 Å deep: 535.68", "O bonded to H and 2 Zr, 0.3 Å deep: 536.22", "Zr bonded to 7 O, 1.2 Å deep: 186.55", "O bonded to 3 Zr, 1.2 Å deep: 534.07", "Zr bonded to 6 O, 1.7 Å deep: 185.88", "O bonded to 4 Zr, 2.6 Å deep: 534.58", "Zr bonded to 7 O, 2.0 Å deep: 186.24", "O bonded to 3 Zr, 1.8 Å deep: 534.34", "O bonded to 3 Zr, 2.8 Å deep: 534.17"], "structure": {"about": "In Å, with z along the outward normal. The atoms with lines are numbered, and the rest of the species and the slab's nearest atoms follow.", "cell_ang": [[11.97, 0.0, 0.0], [-4.981, 11.115, 0.0], [0.0, 0.0, 25.0]], "atoms": ["Ga1 0.00 0.00 0.00", "C2 0.03 0.70 1.86", "C3 -1.85 -0.11 -0.82", "C4 2.02 -2.23 0.47", "C5 -3.07 -0.33 0.05", "O6 0.69 1.58 -1.05", "Zr7 -1.88 0.17 -3.72", "C -0.43 2.16 1.95", "H -0.52 2.51 2.99", "H 0.28 2.83 1.46", "H -1.40 2.31 1.48", "H -0.63 0.07 2.46", "H 1.02 0.59 2.30", "H -3.17 0.46 0.80", "H -4.01 -0.36 -0.51", "H -3.00 -1.27 0.61", "H -1.75 -0.94 -1.54", "H -1.97 0.83 -1.38", "C 1.11 -1.57 -0.57", "H 2.77 -1.52 0.84", "H 1.45 -2.56 1.34", "H 2.56 -3.10 0.07", "H 0.39 -2.32 -0.93", "H 1.72 -1.21 -1.41", "H 0.34 2.40 -0.70", "H -3.06 -2.41 -1.60", "O -3.81 -0.43 -3.29", "O -1.49 -1.82 -4.28", "O 0.10 -0.23 -3.07", "O -2.96 1.99 -3.39", "Zr 1.14 1.75 -3.13", "O -2.27 0.14 -5.83", "O -0.65 1.81 -4.46", "O 2.89 0.69 -2.28", "O 2.63 -1.68 -3.73", "H -7.75 -1.70 -1.50", "H 3.14 0.93 -1.39", "Zr 0.64 -2.25 -3.51", "O -0.63 -3.77 -2.83", "O 0.05 3.61 -2.81", "O -3.56 -2.99 -2.19", "O -7.29 -2.42 -1.93", "H -3.17 3.72 -1.62", "O 1.86 -4.07 -3.15", "O -6.25 -0.09 -2.81", "O 2.58 3.35 -3.13", "Zr -1.13 -1.71 -6.37", "Zr -4.99 1.39 -3.56"]}, "run_times": ["the ground state of a slab in VASP, in PBEsol and then r²SCAN and then HSE06, with its answer to a field (148 atoms): 2,509 s on 16 vCPUs (AMD EPYC).", "a core hole of a slab in VASP, in PBEsol and then r²SCAN and then HSE06, 7 runs (148 atoms): 1,797 to 2,755 s each on 16 vCPUs (AMD EPYC, Intel Xeon)."]}